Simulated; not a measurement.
{"film": "amorphous SiBCN with 8% H", "guest": "Ca", "method": "Plane-wave PAW DFT in our DFT code, at Γ, in fixed periodic cells with one added atom of the guest. Many starts were proposed by a learned potential, and r²SCAN found every structure here, with a cutoff of 330 eV, coarse grids and a held total spin. Energies are single points at those structures, with a free spin and the program's search for lower electronic states, in r²SCAN, r²SCAN+rVV10 and PBEsol at 570 eV, and in HSE06 and DD-PBE0 at 510 eV. (The cutoffs are smooth, and the program's warnings quote their upper ends, 10% higher.) Another method may prefer another site, spin or path than r²SCAN's. DD-PBE0 is PBE0 with 1/ε∞ of exact exchange, here 0.27. A full shell with a wide gap was tested for a magnetic state only in r²SCAN. There is no spin–orbit coupling, and no thermal or zero-point term. A cell's highest filled and lowest empty Kohn–Sham levels are given where they lie at the guest, shifted for its images, which can put them outside the gap.", "cells": "The film is modelled by 5 periodic cells, with no surface, which were chosen from 12 for a low energy and a wide gap. Each was built from chosen groups, with no dangling bond, by Wooten, Winer and Weaire's bond switching on our own rough springs, at a chosen 2.3 g/cm³, so its chemistry is assumed, and a deposited film has more defects. The learned potential PET-MAD-S 1.6 then relaxed each, with or without a brief anneal, and kept whichever of 20 or more local disturbances lowered it, and r²SCAN+rVV10 relaxed it to zero stress. This record uses 3 of them. Once relaxed, the first has a threefold Si, a twofold B and two threefold C, and the second a twofold N.", "check_against_measurements": "We found no measured energy of solution or charge level to check these against. Ten ions' bonds in silica, two silicate glasses and As₂Se₃ were a mean of 3.7% from those in X-ray absorption, and mostly too long, which missed our mark of 3%. The measured ions have compensating charges nearby, which these lack, and six are in a glass of another composition.", "known_errors": "Cells scatter by a median 0.14 eV, and in 10 trials another seed's first search moved the stablest energy by a mean of 0.15 eV (each about 6% of a typical one), and at worst by 0.65 eV. In cells four times as large, 9 energies at charge +1 moved by a mean of 0.02 eV (about 1%), 16 at +2 by 0.10 eV (2%), and 10 at higher charges by 0.25 eV (5%), and at worst by 0.53 eV. About a tenth of charged sites have a potential that is centred away from the guest, and can be further off. VASP's r²SCAN, at the same structures, differed from 21 energies of solution by a mean of 0.04 eV (1.5%). A search twice as hard found a site over 0.1 eV lower for 16 of 81 charges, and ended that much higher for 3. Real films have rarer and deeper sites, and other defects, than a few small cells do, and their density may differ.", "film_alone": {"atoms_in_a_cell": {"Si": 28, "B": 24, "N": 54, "C": 8, "H": 10}, "density_g_per_cm3": 2.4, "r²SCAN_permittivity_at_Γ_as_a_median_of_three_cells": {"static": 6.78, "optical": 3.76}, "gap_at_Γ_eV": {"r²SCAN": 2.57, "r²SCAN+rVV10": 2.55, "PBEsol": 2.1, "HSE06": 3.32, "DD-PBE0": 4.23}, "flaws_summed_over_these_cells": {"Si with 3 bonds": 1, "Si with 5 bonds": 1, "B with 2 bonds": 1, "N with 4 bonds": 4, "C with 3 bonds": 2, "N with 2 bonds": 1, "B with 4 bonds": 2}}, "definitions": "An energy of solution is that of moving one atom from its own crystal (fcc Ca, relaxed in each semilocal method on a dense mesh), or from the vacuum, to the lowest site found in a cell. Any electrons go to or from the middle of that method's gap. A real contact sets another Fermi level, and each eV higher adds the charge × 1 eV, so a negative energy needn't mean that the metal dissolves. A charge is the whole cell's, and needn't be the guest's oxidation state. Its images are corrected by Kumagai and Oba's scheme. Charges from 0 to +2 were tried. A learned potential relaxed over 100 starts in a cell, in its voids and its bonds, and at each charge r²SCAN relaxed the lowest few and some others. In cell 3 r²SCAN also started from low sites found there for Sr. The guest replaces no atom, so a slow reaction with the film could end lower. A charge has values only if r²SCAN leaves no loose electron, hole or spin in the film in at least half of the cells, though the film's own bonds may take up or give a pair of electrons. A level under 0 or over the gap lies in a band. Two of the film's atoms count as bonded up to 0.33 Å over their covalent radii's sum, unless both are Si, Ge, B or P and they share two or more N, O or C neighbours. A bond is listed as broken or made only if their distance also changes by over 0.5 Å, and a metal's contacts with metals, Si or Ge aren't listed.", "stablest_charge_at_mid-gap": {"r²SCAN": "0", "r²SCAN+rVV10": "0", "PBEsol": "0", "HSE06": "0", "DD-PBE0": "0"}, "its_mean_energy_of_solution_eV": {"from_its_crystal": {"r²SCAN": -3.61, "r²SCAN+rVV10": -3.75, "PBEsol": -3.35}, "from_the_free_atom": {"r²SCAN": -5.71, "r²SCAN+rVV10": -5.99, "PBEsol": -5.46, "HSE06": -5.21, "DD-PBE0": -5.25}}, "mean_charge_levels_over_the_valence_edge_eV": {"r²SCAN": {"+2/0": 0.3}, "r²SCAN+rVV10": {"+2/0": 0.3}, "PBEsol": {"+2/0": 0.27}, "HSE06": {"+2/0": 0.9}, "DD-PBE0": {"+2/0": 1.37}}, "methods_agree_on": {"the_stablest_charge": true, "the_sign_from_its_crystal": true, "the_sign_from_the_free_atom": true}, "by_charge": {"0": {"mean_from_its_crystal_eV": {"r²SCAN": -3.61, "r²SCAN+rVV10": -3.75, "PBEsol": -3.35}, "mean_from_the_free_atom_eV": {"r²SCAN": -5.71, "r²SCAN+rVV10": -5.99, "PBEsol": -5.46, "HSE06": -5.21, "DD-PBE0": -5.25}, "r²SCAN_lowest_sites": {"cell 1": {"from_its_crystal_eV": -3.66, "film's_bonds_changed": {"broken": {"Si–C": 1, "Si–N": 2, "B–C": 1, "N–H": 1}, "made": {"Si–C": 2, "Si–N": 2, "B–N": 2, "B–H": 1}}, "neighbours_Å": "N 2.37, N 2.40, N 2.41, N 2.42, N 2.52, B 2.54", "guest's_Bader_charge_e": 1.56, "cell's_moment_μB": 0, "atoms_within_3.6_Å_of_the_guest_xyz": "N 0.75 -1.98 1.07; N 0.53 0.76 -2.22; N -0.07 2.31 0.67; N 1.96 0.45 1.35; N -1.74 1.20 -1.38; B -0.85 0.46 -2.35; Si 2.20 -1.21 1.10; N 2.84 -0.95 -0.50; Si -1.46 2.64 -0.41; B 1.60 1.31 2.39; H -2.72 0.93 -1.37; B 2.32 -1.48 -1.65; N -1.45 -0.73 -3.00; N 1.31 -2.37 -2.13; H 0.23 -1.94 2.93"}, "cell 2": {"from_its_crystal_eV": -3.87, "film's_bonds_changed": {"broken": {"Si–N": 1, "B–C": 1, "B–N": 2, "N–H": 1}, "made": {"Si–N": 1, "B–N": 3, "B–H": 1}}, "neighbours_Å": "H 2.16, N 2.31, N 2.34, N 2.52, N 2.56, N 3.05", "guest's_Bader_charge_e": 1.57, "cell's_moment_μB": 0}, "cell 3": {"from_its_crystal_eV": -3.29, "film's_bonds_changed": {"broken": {"B–N": 1, "N–H": 1}, "made": {"B–H": 1}}, "neighbours_Å": "H 2.34, N 2.40, N 2.50, N 2.51, N 2.63, N 2.72", "guest's_Bader_charge_e": 1.61, "cell's_moment_μB": 0, "atoms_within_3.6_Å_of_the_guest_xyz": "H 0.83 -1.94 -1.01; N 1.52 1.82 0.39; N -2.26 -0.44 -0.99; N -1.37 0.65 2.00; N -1.12 -2.38 0.07; H -1.03 -0.18 2.48; N 2.60 -0.74 0.30; B -1.79 -1.77 -1.08; B 0.35 -2.83 -0.30; B -2.71 0.31 1.46; Si 2.98 1.07 0.11; B 2.28 -1.79 1.36; C 1.25 -2.98 1.14"}}}, "+2": {"mean_from_its_crystal_eV": {"r²SCAN+rVV10": -1.8, "PBEsol": -1.8}, "mean_from_the_free_atom_eV": {"r²SCAN": -3.74, "r²SCAN+rVV10": -4.04, "PBEsol": -3.9, "HSE06": -3.68, "DD-PBE0": -3.75}, "r²SCAN_lowest_sites": {"cell 1": {"charge_correction_in_that_eV": 0.91, "film's_bonds_changed": {"broken": {"Si–N": 5, "Si–C": 1}, "made": {"Si–C": 1, "Si–N": 3, "C–N": 1}}, "neighbours_Å": "N 2.22, N 2.27, N 2.30, N 2.44, Si 2.85", "guest's_Bader_charge_e": 1.49, "cell's_moment_μB": 0, "atoms_within_3.6_Å_of_the_guest_xyz": "N 1.11 -1.77 0.76; N 0.17 1.05 -2.01; N 1.05 1.82 0.93; N -1.82 1.60 0.31; H 1.27 1.36 1.80; H 1.76 -1.36 -1.54; B 0.03 -2.51 1.17; N 2.35 -0.54 -1.49; Si -1.71 -1.75 -1.46; Si -0.53 2.63 1.01; Si -0.75 -0.02 -2.82; N -0.83 -2.91 -0.09; Si 1.83 0.88 -2.29; N -0.20 0.37 3.15; H -0.56 -0.58 3.13; Si 2.51 -1.67 1.63; N -3.26 -0.87 0.66; Si -3.11 0.77 1.27; Si 2.55 2.39 0.19"}, "cell 2": {"from_its_crystal_eV": -1.96, "charge_correction_in_that_eV": 1.01, "film's_bonds_changed": {"broken": {"B–N": 1}, "made": {"B–N": 2}}, "neighbours_Å": "N 2.36, N 2.37, N 2.46, N 2.47, B 2.58, N 2.61, N 2.68, N 2.72", "guest's_Bader_charge_e": 1.52, "cell's_moment_μB": 0}, "cell 3": {"from_its_crystal_eV": -2.12, "charge_correction_in_that_eV": 0.96, "film's_bonds_changed": {"broken": {"Si–N": 1, "Si–C": 1, "B–C": 1}, "made": {"Si–N": 2, "B–N": 2}}, "neighbours_Å": "N 2.41, N 2.44, N 2.46, N 2.48, B 2.58, C 2.65", "guest's_Bader_charge_e": 1.56, "cell's_moment_μB": 0, "atoms_within_3.6_Å_of_the_guest_xyz": "N -2.39 -0.10 -0.33; N 1.71 1.52 -0.85; N 1.71 -1.28 -1.22; N 2.05 -0.19 1.39; B -2.13 -1.25 0.73; C 0.25 0.26 -2.62; B 0.73 -1.13 -2.32; B 1.06 1.45 -2.17; C -1.41 -2.44 0.28; B 1.46 0.68 2.45; Si 2.89 0.61 0.04; N 0.50 -0.10 3.17; B -1.60 -2.76 -1.18; Si -2.79 -0.43 -1.98; N -1.85 -1.84 -2.27; N -2.75 -0.73 1.97"}}}}, "charges_with_no_value": {"+1": "In r²SCAN much of the spin lies in the film, away from the guest, in most or all of the cells."}, "doubts": ["Some of these results are doubtful; see the notes after them."], "notes_on_the_results": {"doubts": ["No lower charge than the stablest was tried.", "At charge 0 in cell 1, the guest binds to or undoes a flaw of the cell's own (C with 3 bonds, Si with 3 bonds), which may hold some of the charge, and may be rarer in a real film.", "At charge 0 in cell 2, the guest binds to or undoes a flaw of the cell's own (N with 2 bonds), which may hold some of the charge, and may be rarer in a real film.", "At charge 0 in cell 2, the film ends 1.72 eV lower in r²SCAN once the guest is taken out again, and that gain isn't counted.", "At charge 0 in cell 3, the guest binds to or undoes a flaw of the cell's own (B with 4 bonds), which may hold some of the charge, and may be rarer in a real film.", "At charge +2 in cell 1, the guest binds to or undoes a flaw of the cell's own (C with 3 bonds, Si with 3 bonds, Si with 5 bonds), which may hold some of the charge, and may be rarer in a real film.", "At charge +2 in cell 1, the film ends 1.28 eV lower in r²SCAN once the guest is taken out again, and that gain isn't counted.", "At charge +2 in cell 2, the guest binds to or undoes a flaw of the cell's own (N with 2 bonds), which may hold some of the charge, and may be rarer in a real film.", "At charge +2 in cell 2, the film ends 1.26 eV lower in r²SCAN once the guest is taken out again, and that gain isn't counted."]}, "run_times": ["the guest's starting places, by geometry alone, 3 runs: 40 to 42 s each on 4 vCPUs (Intel Xeon).", "relaxations with a learned potential, and not DFT, 18 runs (125 atoms): 7 to 39 s each on one shared H100.", "relaxations at each charge, in r²SCAN at the searches' cutoff, in our DFT code, 3 runs (125 atoms): 977 to 1,851 s each on 8 vCPUs (AMD EPYC 9755, Intel Xeon).", "relaxations at each charge, in r²SCAN at the searches' cutoff, in our DFT code, 3 runs (125 atoms): 39 to 63 s each on 4 vCPUs (AMD EPYC 9755, Intel Xeon).", "single points in r²SCAN, then r²SCAN+rVV10, then PBEsol, with the search for lower states, in our DFT code, 9 runs (124 to 125 atoms): 41 to 275 s each on 8 vCPUs (AMD EPYC, AMD EPYC 9755, Intel Xeon).", "single points in HSE06, then DD-PBE0, with the search for lower states, in our DFT code, 3 runs (124 atoms): 13 to 15 s each on one H200.", "relaxations of the film with the guest taken out, in r²SCAN at the searches' cutoff, in our DFT code, 4 runs (124 atoms): 151 to 439 s each on 4 vCPUs (AMD EPYC 9755, Intel Xeon).", "single points in r²SCAN, with the search for lower states, in our DFT code, 4 runs (124 atoms): 117 to 485 s each on 8 vCPUs (AMD EPYC 9755, Intel Xeon).", "single points in HSE06, then DD-PBE0, with the search for lower states, in our DFT code, 4 runs (125 atoms): 16 s each on one H100.", "single points in HSE06, then DD-PBE0, with the search for lower states, in our DFT code, 2 runs (125 atoms): 150 to 181 s each on 16 vCPUs (Intel Xeon).", "the free atom in r²SCAN, in our DFT code (1 atoms): 54 s on 8 vCPUs (AMD EPYC).", "the free atom in r²SCAN+rVV10, in our DFT code (1 atoms): 56 s on 8 vCPUs (AMD EPYC).", "the free atom in PBEsol, in our DFT code (1 atoms): 7 s on 8 vCPUs (AMD EPYC).", "the free atom in HSE06, in our DFT code (1 atoms): 33 s on 8 vCPUs (AMD EPYC).", "the free atom in DD-PBE0, in our DFT code (1 atoms): 41 s on 8 vCPUs (AMD EPYC).", "the guest's own crystal, relaxed in r²SCAN, in our DFT code (1 atoms): 35 s on 8 vCPUs (AMD EPYC).", "the guest's own crystal, relaxed in r²SCAN+rVV10, in our DFT code (1 atoms): 47 s on 8 vCPUs (AMD EPYC).", "the guest's own crystal, relaxed in PBEsol, in our DFT code (1 atoms): 14 s on 8 vCPUs (AMD EPYC)."]}